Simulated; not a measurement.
{"formula": "MnRhPdAl", "space_group": "I-4m2", "property": "magnetic moments under pressure", "method": {"name": "r²SCAN, from cells of slightly less and more volume with the shape and atoms relaxed, at 0 K", "program": "dft", "known_error": "In our tests of r²SCAN on three strongly magnetic metals, the net moment's fall with pressure was within 12% of the measured one in two of them, but three times too small in YFe₂, and in 29 crystals whose d ln m/d ln V was 1 or more, another meta-GGA found no magnetic order in half, and typically differed by a factor of two in the rest."}, "notes": ["The remaining notes are on the crystal's structure and ground state.", "r²SCAN can give a metal moments that are too large, or that the real one lacks, and can choose the wrong order."], "caution": "The crystal's structure or ground state is in some doubt; see the notes after the results.", "values": {"log_moment_slope_with_log_volume": 0.38, "hydrostatic_bulk_modulus_GPa": 177}, "structure": {"cell": {"a": 4.15, "c": 6.507}, "sites": [["Mn", "2a", 0, 0, 0], ["Rh", "2c", 0, 0.5, 0.25], ["Pd", "2d", 0, 0.5, 0.75], ["Al", "2b", 0, 0, 0.5]], "relaxed_in": "r²SCAN", "starting_structure": "a calculated one from the Alexandria database"}, "ground_state": {"method": "r²SCAN", "program": "dft", "energy_above_hull_meV_per_atom": 65, "magnetic_order": "antiferromagnetic"}, "notes_on_the_results": {"notes": ["With 2% less and more volume (steps of 0.02 in ln V), and the shape and atoms relaxed, in the same magnetic order, the pressure changes by +3.71 and −3.37 GPa, which is a bulk modulus of 177 GPa. Each 1% of volume changes a by 0.34% and c by 0.31%.", "The integral of the spin density's size, which is 1.13 μB per atom, changes by −0.77% when squeezed and by +0.75% when stretched, so d ln m/d ln V is 0.38.", "The remaining notes are on the crystal's structure and ground state.", "The crystal's relaxation began in space group F-43m with 4 atoms in the primitive cell, and didn't keep that symmetry.", "Against the structure on which the magnetic orders were first compared, the lowest one's relaxation strains the crystal by up to 6.9%."]}, "run_times": {"this_property": ["r²SCAN relaxation in a fixed cell, 5 runs (8 atoms, 810 k-points, spin-polarised, 1 step): 12 to 35 s each on 16 vCPUs (Intel Xeon), summing to 1.8 min."]}}